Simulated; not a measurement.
{"formula": "Ni4Ge3Si", "space_group": "Pm", "property": "surface energy and work function", "of": {"face": "(1 0 -1)", "terminations": ["half a plane of Ge, with Ge at 0.65 Å and Ni at 0.76 Å beneath it as cut", "half a plane of Ge, with Ge at 0.80 Å and Si at 1.45 Å beneath it as cut"]}, "method": {"name": "r²SCAN on a slab", "program": "dft", "known_error": "In our r²SCAN tests, work functions were 0.2 eV too low on average and up to 0.7 (37 faces of 16 crystals), and five elements' mean surface energies within 21% of measurement; compounds' are untested."}, "notes": ["The slab has no spin, so any moment that Ni would take up at the face is left out.", "The surface stress is rough: in our test on one face of a metal, it went from 0.8 to 1.9 N/m with the mesh and the thickness.", "The cut leaves half of one plane on each side, and a face that ends in a whole plane can have very different values.", "The cut breaks 22.5 Ni–Ge (2.32 to 2.47 Å), 7.5 Ge–Si (2.78 Å), 7.5 Ni–Ni (2.69 to 2.81 Å), 3.8 Ge–Ge (2.81 Å) and 3.8 Ni–Si (2.43 Å) bonds per nm², for the two new faces together.", "The slab's two sides differ, so its energy and stress are their means, and any pair of numbers is in the order of the terminations.", "The slab is bare and stoichiometric. A learned potential (PET-OMat) chose its cut and starting positions, from which r²SCAN relaxed it, with its middle held. A reconstruction may have been missed, and no other thickness was tried."], "caution": "Some of these results are doubtful; see the notes after them.", "structure": {"cell": {"a": 5.279, "b": 3.407, "c": 5.758, "beta": 90.02}, "sites": [["Ni", "1a", 0, 0, 0], ["Ni", "1a", 0.4822, 0, 0.1147], ["Ni", "1b", 0.0057, 0.5, 0.6059], ["Ni", "1b", 0.4982, 0.5, 0.4858], ["Ge", "1a", 0.3107, 0, 0.7153], ["Ge", "1a", 0.811, 0, 0.3833], ["Ge", "1b", 0.6883, 0.5, 0.8887], ["Si", "1b", 0.1854, 0.5, 0.2183]], "relaxed_in": "r²SCAN", "starting_structure": "a calculated one from the Open Quantum Materials Database", "slab": {"atoms": 48, "thickness_A": 11.7, "surface_cell": {"a": 6.81, "b": 7.81, "gamma": 90.0}}}, "values": {"mean_surface_energy_J_per_m2": 1.59, "work_function_eV": [4.69, 4.78], "mean_tensile_surface_stress_averaged_over_directions_N_per_m": 2.0, "outer_atoms_move_out_from_slab_middle_A": [{"Ge": -0.04}, {"Ge": -0.27}]}, "ground_state": {"method": "r²SCAN", "program": "dft", "energy_above_hull_meV_per_atom": 21, "magnetic_order": "none"}, "notes_on_the_results": {"notes": ["Relaxing forms new Ge–Si bonds of 2.51 Å in place of severed ones.", "It moves Ge atoms by up to 1.4 Å, so the values are of a face that has rearranged, and may no longer end as it was cut.", "Another cut of this face gives 1.56 J/m², as the mean of its two sides."]}, "run_times": {"this_property": ["The learned potential PET-OMat, first guess at the structure, which DFT may not use (8 atoms): 14 s on 4 vCPUs (AMD EPYC).", "The learned potential PET-OMat, screening and relaxations of candidate slabs, 4 runs (at most 112 atoms): from 57 s (1 face) to 5.3 min (14 faces) on 16 vCPUs, summing to 8.8 min.", "r²SCAN relaxation in a fixed cell, 5 runs (cell with vacuum): from 32 s (24 atoms, 55 k-points, 4 steps) to 2.3 min (48 atoms, 42 k-points, 5 steps) on 16 vCPUs (AMD EPYC), summing to 7.0 min.", "r²SCAN single point, 10 runs: from 24 s (8 atoms, 1,904 k-points) to 2.7 min (48 atoms, 88 k-points, cell with vacuum) on 16 vCPUs, summing to 12 min.", "Together these used 7.3 vCPU-hours.", "These runs were for 5 cuts of its faces together."]}}